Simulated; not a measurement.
{"title": "the first reaction of F₂ near the Si–Si back bond of (*Si)₂(*SiF)SiF, on Si(100)-(2×1), with one F on each dimer atom (doped with As)", "sort": "an etchant's first reaction at a bond", "process": "chemical etching, by neutral molecules or atoms in a vacuum, with no ions, light or solvent", "equation": "the surface + F₂(g) → F (on a further Si51) + F (on its neighbour Si41), with the surface's As37–Si41 and Si51–Si56 parted", "notation": "A star marks an atom that is bound to the rest of the solid, a dot a dangling bond, and (g) one molecule or atom in the gas.", "surface": "Si(100)-(2×1), with one F on each dimer atom. As took the place of one Si atom below the surface, two bonds from the reacting atom. The cell is neutral.", "molecules": ["F₂, fluorine"], "method": {"slab": "The slab was cut from the bulk crystal, with 7 atomic layers and an H-capped back. The lowest 2 layers and their H are held. For this record DFT relaxed all but the 32 held atoms of the slab's 80 (Si₅₅AsH₁₆F₈), in a periodic cell of 10.87 by 10.87 Å at 90° (1.18 nm²) that is 25 Å high. The cell's sides and the held atoms' places were set beforehand, with our DFT code, another plane-wave PAW code.", "dft": "Plane-wave PAW DFT in VASP 6.6.1, with a cutoff of 500 eV, a 2×2 mesh of k-points shifted from Γ by 0.5 and 0.5 of a step, Gaussian smearing of 0.01 eV and a dipole correction. Each gas is one molecule in a box, at the same cutoff. The PAW datasets are VASP's As_GW, F_GW_new, H_GW and Si, whose projectors are applied in real space on slabs. Structures were converged on r²SCAN+rVV10's own forces, to 0.03 eV/Å unless a doubt says otherwise, by our optimiser, in which a learned potential only chooses the next point. Each energy is then a single point from a fresh start, with its total moment held at a whole number. Where a closed shell on a slab had orbitals that polarise easily, or a narrow gap, a start with opposed moments was tried too, and a triplet if that won, if the gap was narrow or, in r²SCAN+rVV10, if one atom had filled and empty levels close together. A molecule with a small gap was tried at other total moments. Other methods began from r²SCAN+rVV10's moments, and on a slab kept an open shell's total. The lowest state is given, and that search can miss a lower one. The values in HSE06-D3(BJ), rev-vdW-DF2 and RPBE are such single points on r²SCAN+rVV10's structures, and not those methods' own minima or saddles. RPBE has no dispersion term, so can put a state that dispersion binds, as it does a large adsorbed molecule, far too high. Short launches in RPBE start each run, seed its spins, and print the charges of r²SCAN+rVV10's orbitals, which they then hold still. Their energies and forces, of which VASP can warn, aren't used. HSE06's exact exchange is on VASP's coarser grid (PRECFOCK = Fast), which by an estimate puts about 1% of such cases off by 0.02 to 0.05 eV, or over 10% of a small value.", "search": "Paths were searched with the potential PET-MAD (PET-MAD-S 1.6, learned from r²SCAN without spin), with D3(BJ) added. From 5 choices of reacting atoms it relaxed 80 poses with the bonds half made, tried to climb from 16 of them to saddles, and drove the bonds from 10 other starts, and found 10 paths, repeats included. The choices were of these sorts: end on; side on. One of the lowest paths was then tried in DFT. A lower path, or another reaction altogether, may exist. Any barrier between the gas and the path's start wasn't searched for in DFT. Beside those counts, a second search from 40 new starts, with another learned potential, offered DFT no further path. Paths that begin after some other reaction were refused.", "zero_point_terms": "They are harmonic, from the vibrations of 10 atoms at and around the reacting bonds, with all the others held. DFT's are from central differences of 0.03 Å, which soften the turning of an X–H, so that a free H₂'s or HF's reads up to about 200i cm⁻¹. "}, "known_errors": ["Where 17 saddles from the same search were set against experiments, mostly for small molecules on silicon and metals, r²SCAN+rVV10's energy from the gas was off by 0.38 eV on average (70% of their mean size), and too low in 16. Against seven measured activation energies of eliminations from silanes, halodisilanes and germanes in the gas, r²SCAN+rVV10 with zero-point terms was off by 0.18 eV on average (8%), and missed our mark on the changes between like reactions (0.28 eV off, or about 100% of their mean size). On those molecules ωB97M-V (7%) and CCSD(T) (5%) met our marks. The highest step of one atom's removal didn't predict the measured activation energies of eight whole etches of Si and SiO₂, and missed our mark. Three of those, all by halogens or their atoms, had a stage for which no path to a stable product was found, and the other five were off by 0.8 eV on average (about 80%). These checks, and any counts of repeated searches, are from calculations in our DFT code, another code. The quickest 26 of 28 steps that were searched afresh in both codes had the same sort of outcome, though in one a search found only a part of the path. Their r²SCAN+rVV10 barriers and other energies differed by a mean 0.018 eV (under 2%), and by at most 0.05 eV but for two reaction energies (0.13 and 0.28 eV), whose searches probably found different products. The other 2 weren't compared.", "In a random 44 steps with a whole barrier, a harder search from another seed moved that by a mean 0.04 eV (3%), and lowered no highest saddle by over 0.05 eV, but in two it found only a barrier 0.3 or 0.5 eV (5 or 48%) higher. Of eight with a partial or stray path, it lowered one by 1.05 eV (75% of those barriers' mean). Of 11 with no barrier, it gave a saddle in one. ", "Energies are electronic ones, extrapolated to no smearing, with no zero-point, thermal or entropy terms and no spin–orbit coupling. They hold for this slab and coverage, and the slab's size wasn't varied for this case.", "Only this bond was searched, so the etchant may react more easily at another. ", "One dopant atom in so small a slab is very heavy doping (about 2% of its Si atoms), with no depletion layer. Where its carrier leaves the band for the reacting site, the k-mesh is coarse: in our DFT code a finer one lowered two such barriers on B-doped Si by 0.09 eV (6%). "], "doubts": ["Some of these results are doubtful; see the notes after them."], "reacting_bonds": {"mechanism_searched": "A search for the cleavage of just this bond found no path from the whole etchant and surface. So this one asked only for one F–F bond's parting beside it, and the equation tells what followed.", "how_the_search_began": "side on", "bonds_to_break": ["F81–F82"], "pairs_that_the_search_drew_together": ["Si49–F81", "Si41–F82"], "bonds_free_to_break_or_stay": ["Si49–Si41"]}, "outcome": "No barrier was found along this path. DFT followed it downhill to the reacted state. It starts 0.09 eV below the reactants apart, with the gas's nearest atom 3.0 Å from one of the surface's.", "values": [{"quantity": "barrier from the path's start to its end", "definition": "No saddle was found, in r²SCAN+rVV10. The other methods didn't test that.", "eV": {"r²SCAN+rVV10": 0.0}}, {"quantity": "reaction energy", "definition": "The energy of the path's end less that of the reactants apart. It's negative where the step releases energy. The product is the minimum in which this path ends, and may not be the lowest.", "eV": {"r²SCAN+rVV10": -7.51, "HSE06-D3(BJ)": -7.21, "rev-vdW-DF2": -7.06, "RPBE": -6.39}, "agreement": "The slab's 3 methods with dispersion agree on the sign, and span 0.45 eV, or 6% of r²SCAN+rVV10's value. RPBE, without dispersion, has the same sign as r²SCAN+rVV10.", "zero_point_term_to_add_eV": {"r²SCAN+rVV10": 0.06}}], "notes": ["HSE06-D3(BJ)'s values, and any that build on them, are less sure for the surface before the step, where r²SCAN+rVV10's gap is under 0.3 eV, since exact exchange on so few k-points can open a false gap."], "states": {"about": "All of these are r²SCAN+rVV10's, unless a key names another method. An atom's number is its place in the cell, and a bonded neighbour is any atom within about 1.3 times the sum of the covalent radii, which at a saddle can be a mere contact. Energies count from the surface before the step, with any arriving gas far away. An atom's moment is that within its Voronoi cell. A slab's gap and edges are those of the whole thin slab at its k-points, surface states and underside included, so they aren't the material's own. Those points omit Γ, so they can overstate even the slab's gap, and serve only to compare states. Where a molecule has no bound empty level, its LUMO is a state of its box. The dipole is the whole cell's, and is positive where its positive end is on top. Bader's charges are left out where their basins were doubtful, and on a slab with covalent bonds between like atoms, where their signs can mislead. Hirshfeld's are on another scale, and are usually several times smaller. ", "in_order": [{"state": "the surface before the step", "is": "a minimum", "lengths_Å": {"Si49–Si41": 2.35}, "bonded_neighbours_Å": {"Si41": "Si50 2.35, Si49 2.35, Si34 2.36, As37 2.41", "Si49": "F73 1.60, Si48 2.34, Si41 2.35, Si52 2.41"}, "hirshfeld_charges_e": {"Si41": 0.02, "Si49": 0.18}, "moments_muB": {"cell": 1.0}, "gap_eV": {"r²SCAN+rVV10": 0.0, "HSE06-D3(BJ)": 0.0}, "dipole_e_Å": -1.04}, {"state": "the arriving gas", "is": "a molecule of F₂", "lengths_Å": {"F81–F82": 1.4}, "bonded_neighbours_Å": {"F81": "F82 1.40", "F82": "F81 1.40"}, "hirshfeld_charges_e": {"F81": 0.0, "F82": 0.0}, "homo_lumo_gap_eV": {"r²SCAN+rVV10": 4.66, "HSE06-D3(BJ)": 7.13}}, {"state": "the path's start", "is": "no minimum, but the point from which DFT's free relaxation began, as the potential's search placed it", "energy_eV": -0.09, "lengths_Å": {"F81–F82": 1.44, "Si49–F81": 4.55, "Si41–F82": 5.62, "Si49–Si41": 2.35}}, {"state": "the path's end", "is": "a minimum", "energy_eV": -7.51, "lengths_Å": {"F81–F82": 2.59, "Si49–F81": 2.94, "Si41–F82": 3.15, "Si49–Si41": 2.36}, "bonded_neighbours_Å": {"Si41": "F81 1.64, Si49 2.36, Si50 2.38, Si34 2.41", "Si49": "F73 1.61, Si48 2.35, Si41 2.36, Si52 2.40", "F81": "Si41 1.64", "F82": "Si51 1.61"}, "hirshfeld_charges_e": {"Si41": 0.13, "Si49": 0.18, "F81": -0.18, "F82": -0.16}, "moments_muB": {"cell": 1.0, "Si56": 0.56}, "gap_eV": {"r²SCAN+rVV10": 1.08, "HSE06-D3(BJ)": 1.49}, "dipole_e_Å": -1.14, "other_bonds_since_the_reactants": "Si41–F81 and Si51–F82 formed, and As37–Si41 and Si51–Si56 parted"}]}, "structures": {"about": "Positions in Å of the reacting groups and the atoms that hold them, with the vacuum along +z. The minima and saddles are r²SCAN+rVV10's. The slab is periodic in its plane, so two bonded atoms may be printed a cell apart.", "the path's start": "Si34 2.71 8.16 12.44; As37 5.44 5.44 12.21; Si41 4.11 6.76 13.73; Si48 1.41 4.02 13.71; Si49 3.21 4.92 14.89; Si50 5.96 7.66 14.89; Si51 2.21 11.37 14.92; Si52 4.92 3.22 14.89; F73 2.84 5.35 16.39; F81 3.11 8.08 18.16; F82 3.95 8.99 18.89", "the path's end": "Si34 2.70 8.14 12.51; As37 5.30 5.57 12.33; Si41 3.71 7.04 14.39; Si48 1.41 4.04 13.70; Si49 3.19 4.82 15.01; Si50 5.92 7.67 15.01; Si51 2.81 10.87 15.02; Si52 4.97 3.21 14.88; F73 2.76 4.88 16.56; F81 2.74 7.68 15.56; F82 4.00 9.94 15.57"}, "notes_on_the_results": {"doubts": ["By the path's end, As37–Si41 and Si51–Si56 parted too. The search didn't ask for that, and the energies include it.", "In the surface before the step the slab has no gap over its k-points, as where a carrier spreads through it, so its total moment is only the one that was imposed. "]}, "run_times": ["r²SCAN+rVV10 relaxation in VASP, with the learned potential PET-MAD choosing the steps (80 atoms): 1,385 s on 16 vCPUs (AMD EPYC).", "r²SCAN+rVV10 single point in VASP, after a rough start in RPBE, 9 runs (80 to 82 atoms): 312 to 2,180 s each on 32 vCPUs (AMD EPYC).", "search for the step's paths with the learned potential PET-MAD and D3(BJ), 2 runs (82 atoms): 987 to 5,100 s each on 16 vCPUs (AMD EPYC).", "starts for a second search with the learned potential PET-MAD and D3(BJ), 2 runs (82 atoms): 250 to 299 s each on 8 vCPUs (AMD EPYC).", "searches for saddles and their ends with a learned potential, and not DFT, 2 runs (82 atoms): 65 to 344 s each on one shared H100.", "search for the lowest product with the learned potential PET-MAD and D3(BJ) (82 atoms): 207 s on 16 vCPUs (AMD EPYC).", "r²SCAN+rVV10 relaxation in VASP, with the learned potential PET-MAD choosing the steps, 6 runs (80 to 82 atoms): 414 to 10,397 s each on 32 vCPUs (AMD EPYC, Intel Xeon).", "r²SCAN+rVV10 relaxation of a molecule in VASP, with the learned potential PET-MAD choosing the steps (2 atoms): 123 s on 8 vCPUs (AMD EPYC).", "r²SCAN+rVV10 single point of a molecule in VASP, after a rough start in RPBE (2 atoms): 95 s on 8 vCPUs (AMD EPYC).", "rev-vdW-DF2 single point of a molecule in VASP, after a rough start in RPBE (2 atoms): 82 s on 8 vCPUs (AMD EPYC).", "RPBE single point of a molecule in VASP, after a rough start in RPBE (2 atoms): 48 s on 8 vCPUs (AMD EPYC).", "HSE06-D3(BJ) single point of a molecule in VASP, after a rough start in RPBE (2 atoms): 30 s on 8 vCPUs (AMD EPYC).", "rev-vdW-DF2 single point in VASP, after a rough start in RPBE (80 atoms): 372 s on 16 vCPUs (AMD EPYC).", "RPBE single point in VASP, after a rough start in RPBE (80 atoms): 380 s on 16 vCPUs (Intel Xeon).", "HSE06-D3(BJ) single point in VASP, after a rough start in RPBE, 4 runs (80 to 82 atoms): 903 to 2,148 s each on 32 vCPUs (AMD EPYC, Intel Xeon).", "rev-vdW-DF2 single point in VASP, after a rough start in RPBE, 3 runs (80 to 82 atoms): 170 to 271 s each on 32 vCPUs (AMD EPYC).", "RPBE single point in VASP, after a rough start in RPBE, 3 runs (80 to 82 atoms): 193 to 263 s each on 32 vCPUs (AMD EPYC).", "r²SCAN+rVV10 force constants by finite differences in VASP, 4 runs (80 to 82 atoms): 5,068 to 9,209 s each on 32 vCPUs (AMD EPYC, Intel Xeon).", "r²SCAN+rVV10 force constants by finite differences in VASP (2 atoms): 323 s on 8 vCPUs (AMD EPYC).", "r²SCAN+rVV10 search for saddles and their ends in VASP, with the learned potential PET-MAD choosing the steps (82 atoms): 9,281 s on 32 vCPUs (AMD EPYC).", "search for open lines to the bond with the learned potential PET-MAD and D3(BJ) (82 atoms): 376 s on 16 vCPUs (Intel Xeon).", "search for an intact product with the learned potential PET-MAD and D3(BJ) (82 atoms): 271 s on 16 vCPUs (Intel Xeon)."]}